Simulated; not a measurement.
{"formula": "Li2Ag2Cl5", "space_group": "Ima2", "property": "relaxed structure and formation energy", "method": {"name": "r²SCAN", "program": "dft", "known_error": "On oxides and halides in our tests, it missed measured formation enthalpies by 0.07 eV per atom and volumes by 1% on average. Its competing phases and elements may have used any of our builds. Put on one zero, their energies agreed within 0.13 meV per atom in nine of ten, but about one magnetic run in fifty ended in another state."}, "notes": ["A learned potential took the relaxation's first steps, and DFT finished it. No distortion of lower symmetry was looked for, except any that an order of spins or orbitals brings, so the crystal may be unstable against one.", "The hull is built from a list of measured and predicted phases of these elements, in the same method. Most of those were relaxed by a learned potential and then loosely by DFT, which in a few left the potential's cell as it was.", "In our tests the cohesive energies of 22 transition metals missed by 0.4 eV per atom on average, and a compound carries its elements' errors in proportion.", "The states at the Fermi level are averaged over about 0.1 eV.", "A label such as Ag1 counts that element's sites, in the structure's order.", "The formation energy is relative to bcc Li, fcc Ag and Cl₂ molecules.", "Our list of phases has no other structure of this formula, so none was compared."], "caution": "Some of these results are doubtful; see the notes after them.", "structure": {"cell": {"a": 18.481, "b": 6.303, "c": 7.23}, "sites": [["Li", "8c", 0.1319, 0.0166, 0], ["Ag", "4a", 0, 0, 0.3432], ["Ag", "4b", 0.25, 0.5033, 0.8682], ["Cl", "4b", 0.25, 0.6225, 0.4855], ["Cl", "8c", 0.0458, 0.7499, 0.5909], ["Cl", "8c", 0.132, 0.1839, 0.3053]], "relaxed_in": "r²SCAN", "before_relaxation": {"source": "a calculated one from the Alexandria database", "space_group": "Ima2", "cell": {"a": 18.536, "b": 6.42, "c": 7.38}, "sites": [["Li", "8c", 0.1309, 0.0236, 0], ["Ag", "4a", 0, 0, 0.3372], ["Ag", "4b", 0.25, 0.5204, 0.8567], ["Cl", "4b", 0.25, 0.6128, 0.4754], ["Cl", "8c", 0.0452, 0.7457, 0.5824], ["Cl", "8c", 0.1326, 0.1768, 0.307]]}}, "values": {"formation_energy_eV_per_atom": -1.188, "energy_above_hull_meV_per_atom": 68, "cohesive_energy_eV_per_atom": 2.9, "band_gap_eV": 0.0, "states_at_fermi_level_per_eV_per_atom": 0.49, "unenhanced_sommerfeld_coefficient_mJ_per_K2_per_mol_of_atoms": 1.15, "density_g_per_cm3": 3.21, "volume_Å3_per_atom": 23.39, "magnetic_order": "none", "dimensions_of_bonding": 3, "is_polar": true, "nearest_neighbours_Å": {"Li–Cl": 2.35, "Ag–Cl": 2.51}, "neighbours": {"Li": "4 Cl (2 at 2.35, 1 at 2.41 and 1 at 2.45 Å) [LiCl₄, with angles of 93 to 136°]", "Ag1": "6 Cl (2 at 2.53, 2 at 2.55 and 2 at 2.72 Å) [AgCl₆ octahedron, angles 84 to 96°]", "Ag2": "4 Cl (1 at 2.51, 2 at 2.52 and 1 at 2.87 Å) [AgCl₄, with angles of 87, 95 and 120°]", "Cl1": "2 Li at 2.35 Å and 2 Ag at 2.51 and 2.87 Å", "Cl2": "1 Li at 2.41 Å and 2 Ag at 2.53 and 2.55 Å", "Cl3": "2 Li at 2.35 and 2.45 Å and 2 Ag at 2.52 and 2.72 Å"}, "shortest_distances_of_other_pairs_Å": {"Li–Ag": 3.44}, "lowest_mixture_of_other_formulas": [{"formula": "LiCl", "space_group": "Fm-3m", "share_of_atoms": 0.444, "formation_energy_eV_per_atom": -2.071, "structure_is_from": "the Materials Project"}, {"formula": "Ag3Cl5", "space_group": "C2/m", "share_of_atoms": 0.296, "formation_energy_eV_per_atom": -0.584, "structure_is_by_analogy": true}, {"formula": "Ag3Cl4", "space_group": "P-1", "share_of_atoms": 0.259, "formation_energy_eV_per_atom": -0.626, "structure_is_by_analogy": true}], "energy_above_that_mixture_meV_per_atom": 68}, "notes_on_the_results": {"notes": ["Through its 4 Cl, Li shares edges with 2 Ag, and corners with 3 Li (Li–Cl–Li 136 to 152°) and 4 Ag. Through its 6 Cl, Ag1 shares edges with 2 Li, and corners with 4 Li and 6 Ag (Ag–Cl–Ag 124 to 141°). Through its 4 Cl, Ag2 shares edges with 2 Li, and corners with 4 Li and 4 Ag (Ag–Cl–Ag 124 to 125°).", "No lower state came from starting with parallel or opposed spins.", "By the formula's charges, there are holes on its Ag or its anions, which r²SCAN may spread too far. So the real crystal may have moments or a gap, as most other salts with such holes do in our calculations."]}, "run_times": {"relaxation_and_ground_state": ["The learned potential PET-MAD, first guess at the structure, which DFT may not use (18 atoms): 8 s on 4 vCPUs (AMD EPYC).", "r²SCAN single point, 8 runs (18 atoms): from 18 s to 65 s (both of those: 48 k-points, spin-polarised, light settings) on 4 vCPUs (Intel Xeon), summing to 4.4 min.", "r²SCAN single point, 10 runs: from 13 s (18 atoms, 240 k-points) to 2.9 min (36 atoms, 36 k-points, spin-polarised, light settings) on 16 vCPUs (Intel Xeon), summing to 6.6 min.", "r²SCAN relaxation (18 atoms, 120 k-points, 6 steps): 18 s on 16 vCPUs (Intel Xeon).", "r²SCAN single point with band energies (18 atoms, 120 k-points, bands at 108 k-points): 37 s on 16 vCPUs (Intel Xeon).", "Together these used 2.3 vCPU-hours."]}}